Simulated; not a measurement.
{"material": "amorphous SiO₂/largely crystalline HfO₂ with an oxide layer of 50% V and 50% W", "family": "dipole layers between amorphous silica and largely crystalline hafnia", "design": {"dopant": "V", "codopant": "W", "share": 50}, "added_cations_1e14_per_cm2": {"V": 3.63, "W": 3.63}, "method": "Learned potentials made this structure. NEP89 quenched the two films, and PET-MAD relaxed them, and then, with every mass set to 25 u, melted the middle of the stack at 5000 K, held it at 3200 K for 4.5 ps, cooled it to 1400 K in 9 ps and then to 100 K, and relaxed it. r²SCAN at 500 eV (PAW, Γ point, dipole correction) then relaxed it for up to 12 steps, towards 0.12 eV/Å. Atoms tagged 0 stayed where the potentials put them, and those tagged 2 moved as one body. The undoped stacks' and crystalline oxides' values were calculated beforehand in the DFT code, with the same PAW files. A threshold shift is the vacuum step of a blank, which is the same stack with a layer of HfO₂, less this stack's. Each film's order is measured by the strongest Bragg peak of its outermost 12 cations, which is 1 in a perfect crystal. With only that many atoms, even a glass has a sizeable peak by chance. They are mostly atoms that are held during the melt, so either film can be less ordered nearer the layer. A cell counts only if a chain of bonds to oxygen joins the silica to the hafnia. By our own rule, a bond is within 1.25 times the sum of two covalent radii, or 3.1 Å for Ag, Cd, Hg, Tl, Pb, Bi and Po. This test wasn't applied to the blank's cells, or to those of the check against measurements.", "check_against_measurements": "This method missed its check: for six elements, differences between mean shifts were 0.32 V off, where 0.25 was allowed and predicting no change gives 0.44. That supports a large change's direction, and not its size. The other quantities are unchecked. No measured shift was compared for V. No measured shift was compared for W.", "limits": "There is no silicon channel, gate metal or fixed charge, and the layer was put at the interface by hand. The potentials have no explicit long-range electrostatics. PET-MAD's energies favour large dipoles more than r²SCAN's do, so it probably exaggerates differences between layers. The slab's free faces can set its gap. The melt's height is fixed by an assumed volume for each oxide, which the added thickness mostly repeats.", "zero_of_the_shifts": "The blank only adds HfO₂ to HfO₂, which should shift nothing, yet its vacuum step lies 0.26 ± 0.05 V from that of the stack with no layer, for an unknown cause. So the zero of these shifts is unsure by about that much, and those from the blank were mostly more negative than the measured ones. This layer's mean shift is negative from the blank and positive from the stack with no layer, so the calculation doesn't show which way it moves a threshold.", "threshold_shift_of_all_cells_V": {"mean": -0.227, "standard_error": 0.069, "cells": 107, "mean_from_the_stack_with_no_layer": 0.031}, "r2SCAN": {"vacuum_step_hafnia_less_silica_eV": -1.423, "slab_gap_eV": 1.843, "highest_filled_state_shares": {"O": 0.95, "Si": 0.0, "Hf": 0.04, "W": 0.0, "V": 0.0}, "lowest_empty_state_shares": {"O": 0.26, "Si": 0.0, "Hf": 0.02, "W": 0.07, "V": 0.65}, "threshold_shift_V": -0.096, "largest_force_left_eV_per_angstrom": 1.221, "dopants": {"V": {"effective_coordination_number": 3.73, "oxygen_bond_angstrom": 1.721, "share_of_its_oxygens_on_Si": 0.0, "share_of_its_oxygens_on_Hf": 0.69}, "W": {"effective_coordination_number": 4.3, "oxygen_bond_angstrom": 1.824, "share_of_its_oxygens_on_Si": 0.0, "share_of_its_oxygens_on_Hf": 0.67}}, "strongest_Bragg_peak_of_the_outermost": {"Hf": 1.0, "Si": 0.48}, "fewest_bonds_to_cut_to_part_the_films": 2, "Si_O_Si_bridges": 47, "oxygens_on_one_Si": 2, "O_O_bonds": 0}, "structure_from_the_learned_potentials": {"cell_angstrom": [10.5, 10.5, 31.0], "elements": "O Si O Si O O O Si O O Si Si O O Si Si O Si O Si O O O O O O Si O O Si Si O Si O O O O O O O O O Si O Si Si Si Si O O O O O O O O Si Si O O O O Si Si O O Si O O O O Si O O Hf O Hf O O O O O O O Hf Hf O Hf O O O O O O O O O O O Hf O Hf O O O Hf Hf O Hf O Hf O O O O Hf O O O O O Hf Hf Hf O Hf O Hf O O O O O Hf Hf O Hf Hf Hf O Hf O Hf O O W O O O O O W O O O W O O V O O O O V O O O O O V W V O O", "tags": "100110101110011100010110001110011100100000011001011110001000101100111110121121111111111222122111222222212111222122212121222111112221211222211122111111111111111111111111111111", "positions_angstrom": [[6.024, 1.169, 12.276], [8.084, 5.656, 6.842], [2.458, 1.23, 8.039], [0.59, 1.74, 12.312], [4.038, 6.087, 10.158], [4.621, 7.228, 5.748], [2.495, 3.105, 10.072], [8.967, 0.831, 7.427], [3.942, 7.307, 12.46], [5.71, 8.054, 10.602], [2.934, 3.438, 11.595], [7.81, 8.662, 7.044], [7.625, 8.585, 8.677], [8.268, 6.694, 10.754], [3.085, 6.38, 11.45], [6.562, 9.141, 9.771], [8.011, 5.58, 8.471], [2.859, 3.557, 6.01], [8.404, 7.239, 6.516], [7.996, 6.443, 12.326], [5.014, 1.647, 7.485], [8.628, 7.696, 13.061], [9.758, 2.644, 12.119], [6.356, 9.006, 6.412], [0.539, 3.223, 8.207], [4.599, 8.04, 8.211], [5.903, 2.524, 11.427], [9.319, 4.36, 10.326], [6.404, 6.48, 12.623], [5.016, 5.669, 6.162], [3.93, 6.607, 8.637], [7.347, 9.971, 10.923], [1.231, 7.392, 9.454], [2.637, 4.962, 12.045], [9.648, 1.973, 6.478], [4.716, 5.544, 7.739], [0.758, 0.825, 10.943], [10.43, 6.488, 9.195], [6.643, 5.344, 6.078], [5.637, 10.237, 9.001], [2.336, 6.854, 8.395], [2.965, 3.714, 7.621], [6.07, 1.26, 8.632], [7.214, 3.398, 11.716], [5.472, 7.742, 12.188], [10.417, 3.417, 6.688], [4.815, 8.59, 6.682], [9.389, 9.081, 12.812], [9.85, 0.458, 8.721], [9.876, 9.289, 11.271], [3.608, 7.994, 16.247], [1.988, 2.519, 12.501], [1.763, 7.169, 10.972], [3.967, 4.629, 5.415], [7.546, 1.38, 7.985], [0.984, 8.976, 9.286], [6.844, 10.308, 12.45], [3.644, 0.997, 6.896], [3.87, 9.921, 6.466], [9.304, 4.615, 6.458], [4.513, 3.213, 11.837], [1.226, 3.705, 5.706], [9.048, 5.804, 9.663], [8.769, 3.822, 11.747], [8.76, 9.914, 6.639], [3.258, 1.998, 5.65], [0.073, 10.156, 10.013], [5.889, 9.1, 12.971], [5.886, 2.269, 9.845], [8.726, 5.08, 12.785], [10.341, 9.094, 14.114], [2.073, 2.758, 8.573], [9.106, 1.468, 18.71], [3.302, 9.084, 23.764], [9.913, 8.045, 18.014], [8.338, 2.34, 21.782], [1.55, 7.97, 24.049], [0.012, 9.862, 19.038], [4.377, 5.119, 20.639], [5.21, 2.697, 21.783], [6.902, 4.541, 20.18], [1.613, 2.568, 21.977], [1.721, 5.209, 21.339], [2.656, 2.226, 17.609], [7.744, 0.128, 18.274], [1.499, 9.082, 20.202], [1.776, 10.166, 21.81], [10.3, 0.057, 25.152], [8.549, 4.154, 25.578], [5.048, 4.154, 25.585], [4.965, 3.333, 18.421], [8.552, 1.349, 25.527], [1.552, 9.408, 25.576], [0.298, 1.133, 13.768], [9.494, 4.832, 20.761], [8.264, 3.938, 17.954], [10.299, 9.084, 23.763], [8.549, 9.406, 25.578], [5.05, 6.597, 25.528], [3.301, 5.304, 25.154], [10.297, 1.307, 23.567], [3.302, 0.054, 25.155], [1.547, 6.598, 25.521], [7.002, 3.704, 15.48], [1.546, 1.35, 25.524], [0.769, 1.276, 18.375], [8.662, 3.185, 20.003], [4.894, 6.249, 17.547], [6.8, 0.055, 25.154], [3.302, 3.834, 23.763], [8.548, 2.719, 24.052], [9.948, 6.048, 17.434], [6.796, 3.835, 23.765], [3.302, 1.308, 23.572], [5.05, 9.405, 25.581], [6.891, 8.086, 20.979], [6.795, 6.558, 23.572], [1.424, 8.223, 17.324], [6.798, 9.086, 23.762], [6.121, 8.958, 17.453], [10.3, 6.557, 23.568], [8.549, 7.97, 24.052], [6.798, 5.303, 25.156], [3.403, 6.719, 21.406], [8.423, 1.426, 15.853], [10.303, 6.415, 21.463], [0.967, 0.227, 16.558], [2.898, 6.687, 17.664], [1.553, 4.156, 25.578], [3.301, 6.558, 23.57], [5.053, 1.348, 25.53], [4.858, 0.155, 21.356], [8.551, 6.596, 25.522], [3.091, 1.022, 21.413], [9.943, 0.181, 15.205], [10.301, 3.832, 23.763], [5.05, 7.967, 24.053], [1.552, 2.719, 24.051], [10.301, 5.304, 25.151], [8.605, 7.617, 21.85], [6.642, 1.054, 21.491], [7.307, 9.95, 20.273], [5.049, 2.717, 24.055], [6.798, 1.309, 23.57], [6.248, 1.182, 17.369], [8.201, 4.724, 16.377], [3.826, 0.128, 16.935], [0.128, 7.5, 19.818], [2.963, 7.652, 19.607], [4.632, 2.563, 15.845], [2.293, 0.403, 19.48], [2.623, 9.512, 16.2], [8.297, 10.294, 13.241], [5.783, 7.169, 19.635], [0.379, 2.838, 19.778], [6.371, 7.3, 17.89], [8.884, 9.538, 16.975], [6.196, 0.799, 14.685], [0.769, 4.806, 17.242], [5.054, 7.813, 21.926], [1.601, 7.652, 21.891], [8.015, 7.698, 18.909], [0.433, 3.16, 17.234], [1.698, 3.616, 20.63], [1.96, 5.511, 16.236], [3.162, 2.881, 20.154], [1.735, 5.125, 18.658], [6.717, 2.063, 19.782], [7.417, 6.438, 16.546], [6.745, 1.823, 15.748], [5.363, 3.678, 20.149], [4.246, 1.954, 17.291], [9.634, 4.519, 15.443], [2.562, 9.792, 14.534]]}, "structure_after_r2SCAN": {"cell_angstrom": [10.5, 10.5, 31.0], "elements": "O Si O Si O O O Si O O Si Si O O Si Si O Si O Si O O O O O O Si O O Si Si O Si O O O O O O O O O Si O Si Si Si Si O O O O O O O O Si Si O O O O Si Si O O Si O O O O Si O O Hf O Hf O O O O O O O Hf Hf O Hf O O O O O O O O O O O Hf O Hf O O O Hf Hf O Hf O Hf O O O O Hf O O O O O Hf Hf Hf O Hf O Hf O O O O O Hf Hf O Hf Hf Hf O Hf O Hf O O W O O O O O W O O O W O O V O O O O V O O O O O V W V O O", "tags": "100110101110011100010110001110011100100000011001011110001000101100111110121121111111111222122111222222212111222122212121222111112221211222211122111111111111111111111111111111", "positions_angstrom": [[6.02, 1.122, 12.344], [8.084, 5.656, 6.842], [2.458, 1.23, 8.039], [0.747, 1.77, 12.248], [4.066, 6.096, 10.155], [4.621, 7.228, 5.748], [2.556, 3.134, 10.051], [8.967, 0.831, 7.427], [4.016, 7.274, 12.473], [5.753, 8.052, 10.617], [3.052, 3.464, 11.56], [7.81, 8.662, 7.044], [7.625, 8.585, 8.677], [8.323, 6.705, 10.788], [3.125, 6.39, 11.451], [6.564, 9.142, 9.755], [8.011, 5.58, 8.471], [2.859, 3.557, 6.01], [8.404, 7.239, 6.516], [8.119, 6.468, 12.374], [5.014, 1.647, 7.485], [8.863, 7.664, 13.11], [9.939, 2.712, 12.147], [6.356, 9.006, 6.412], [0.539, 3.223, 8.207], [4.599, 8.04, 8.211], [5.982, 2.48, 11.468], [9.339, 4.363, 10.326], [6.529, 6.536, 12.677], [5.016, 5.669, 6.162], [3.93, 6.607, 8.637], [7.384, 10.001, 10.858], [1.235, 7.392, 9.46], [2.681, 4.964, 12.032], [9.648, 1.973, 6.478], [4.716, 5.544, 7.739], [0.839, 0.878, 10.864], [10.43, 6.488, 9.195], [6.643, 5.344, 6.078], [5.637, 10.237, 9.001], [2.336, 6.854, 8.395], [2.965, 3.714, 7.621], [6.07, 1.26, 8.632], [7.35, 3.268, 11.737], [5.54, 7.736, 12.204], [10.417, 3.417, 6.688], [4.815, 8.59, 6.682], [9.502, 9.128, 12.891], [9.85, 0.458, 8.721], [9.976, 9.354, 11.333], [4.911, 8.3, 16.103], [2.173, 2.483, 12.464], [1.803, 7.184, 10.973], [3.967, 4.629, 5.415], [7.546, 1.38, 7.985], [0.984, 8.976, 9.286], [6.913, 10.284, 12.388], [3.644, 0.997, 6.896], [3.87, 9.921, 6.466], [9.304, 4.615, 6.458], [4.633, 3.279, 11.826], [1.226, 3.705, 5.706], [9.048, 5.806, 9.668], [8.862, 3.811, 11.765], [8.76, 9.914, 6.639], [3.258, 1.998, 5.65], [0.102, 10.174, 10.012], [5.948, 9.108, 12.967], [5.919, 2.219, 9.887], [8.791, 5.062, 12.81], [10.51, 9.174, 14.164], [2.073, 2.758, 8.573], [10.586, 1.555, 18.654], [4.889, 9.045, 23.711], [11.26, 8.192, 18.094], [9.866, 2.328, 21.679], [3.136, 7.931, 23.997], [1.511, 9.927, 19.062], [5.914, 5.092, 20.729], [6.789, 2.65, 21.725], [8.416, 4.481, 20.148], [3.117, 2.494, 21.933], [3.256, 5.172, 21.253], [3.968, 2.394, 17.682], [8.925, 0.506, 18.159], [3.027, 9.11, 20.154], [3.371, 10.135, 21.778], [11.887, 0.018, 25.1], [10.136, 4.115, 25.526], [6.634, 4.115, 25.533], [6.376, 3.436, 18.403], [10.138, 1.31, 25.475], [3.139, 9.369, 25.523], [0.545, 1.114, 13.692], [11.023, 4.863, 20.727], [9.819, 4.126, 17.942], [11.886, 9.045, 23.71], [10.135, 9.367, 25.526], [6.636, 6.558, 25.476], [4.888, 5.265, 25.102], [11.884, 1.268, 23.515], [4.889, 0.014, 25.102], [3.134, 6.559, 25.468], [8.394, 4.077, 15.652], [3.132, 1.311, 25.472], [2.178, 1.302, 18.356], [10.194, 3.242, 19.945], [6.294, 6.501, 17.364], [8.387, 0.016, 25.102], [4.889, 3.795, 23.711], [10.135, 2.68, 24.0], [11.341, 6.203, 17.331], [8.383, 3.796, 23.712], [4.888, 1.268, 23.52], [6.637, 9.366, 25.529], [8.488, 8.082, 20.892], [8.381, 6.519, 23.52], [2.731, 8.372, 17.225], [8.384, 9.047, 23.71], [7.524, 9.18, 17.703], [11.886, 6.518, 23.515], [10.135, 7.931, 23.999], [8.385, 5.264, 25.104], [5.004, 6.793, 21.306], [9.427, 1.438, 16.186], [11.862, 6.425, 21.422], [2.099, 0.369, 16.494], [4.294, 6.907, 17.473], [3.139, 4.117, 25.525], [4.888, 6.518, 23.518], [6.64, 1.309, 25.478], [6.421, 0.12, 21.31], [10.138, 6.556, 25.47], [4.671, 0.987, 21.357], [10.864, 0.172, 15.368], [11.888, 3.793, 23.71], [6.636, 7.928, 24.001], [3.138, 2.68, 23.998], [11.888, 5.265, 25.099], [10.179, 7.631, 21.814], [8.215, 1.019, 21.429], [8.856, 9.952, 20.247], [6.636, 2.678, 24.002], [8.385, 1.27, 23.518], [7.229, 1.315, 17.221], [9.775, 5.055, 16.433], [4.878, 0.516, 16.324], [1.612, 7.554, 19.796], [4.469, 7.716, 19.498], [5.931, 3.03, 15.873], [3.819, 0.411, 19.413], [3.714, 9.669, 15.997], [8.322, 10.238, 13.184], [7.186, 7.138, 19.612], [1.913, 2.906, 19.713], [7.744, 7.459, 17.913], [10.144, 9.623, 17.151], [7.553, 1.799, 14.345], [2.237, 4.974, 17.126], [6.632, 7.825, 21.875], [3.18, 7.626, 21.827], [9.434, 7.613, 18.99], [1.871, 3.358, 17.134], [3.236, 3.573, 20.636], [3.396, 5.699, 16.074], [4.722, 2.872, 20.163], [3.175, 5.363, 18.51], [8.205, 1.971, 19.614], [8.876, 6.721, 16.564], [7.897, 2.362, 15.767], [6.848, 3.676, 20.121], [5.514, 2.14, 17.168], [11.036, 4.732, 15.303], [3.187, 9.648, 14.363]]}, "notes_on_the_results": {"note": "This is one small cell. Its step scatters from cell to cell by 0.6 to 1.2 V, depending on the layer, so only the mean of many is a prediction. A state's shares are as the DFT code divides it among the atoms, and another division would give other shares. In 26 of the 107 cells in the mean, cutting 3 bonds or fewer would part the two films. The other 81 have a mean shift of −0.27 ± 0.08 V."}, "run_times": ["melt and quench of 2 cells with the learned potential PET-MAD, 64 runs (174 atoms): 2,150 to 5,982 s each on 4 vCPUs (AMD EPYC, Intel Xeon).", "r²SCAN relaxation, 128 runs (174 atoms): 134 to 1,128 s each on 16 vCPUs (AMD EPYC, Intel Xeon).", "HSE06 single point (174 atoms): 727 s on 16 vCPUs (AMD EPYC)."]}